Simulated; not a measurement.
{"formula": "Rb2NaMnO4", "space_group": "P2_1/m", "property": "infrared spectrum", "method": {"name": "r²SCAN+U (U = 1.7 eV on Mn), from the harmonic vibrations at Γ and the Born charges, with those charges from Berry phases, and with the electronic permittivity in HSE06", "program": "dft", "known_error": "In our tests of r²SCAN on 200 measured infrared and Raman lines of 41 crystals, half of the frequencies were within 1.6% and nine in ten within 7%, soft ones worst, but no intensity was compared with a measurement; none of those tests was on a magnet."}, "notes": ["In our tests HSE06's electronic permittivity was 5% below the measured one in MnO, and 7 to 25% below PBEsol+U's in four oxides.", "By symmetry, the optical modes are 15Ag + 9Bg, seen in Raman spectra alone; and 8Au + 13Bu, seen in infrared spectra alone.", "Only a few kinds of bond are examined in naming a mode's motion, so it may also stretch others.", "The lines are at their harmonic, transverse frequencies. Stability away from Γ wasn't calculated. Intensities are areas, averaged over directions and for a mole of the formula as it's written. A relative one has the largest as 100, and is null where symmetry forbids the line. Brackets give the direction of the field that is absorbed. Only the main shares of the kinetic energy are given.", "The remaining notes are on the crystal's structure and ground state.", "In our tests on oxides, the gap in r²SCAN with a U missed measured ones by 0.5 eV on average, and was about as often too wide as too narrow.", "r²SCAN+U can choose the wrong magnetic order, or give one to a crystal that really has none."], "caution": "Some of these results are doubtful; see the notes after them.", "structure": {"cell": {"a": 5.903, "b": 5.963, "c": 7.869, "beta": 92.45}, "sites": [["Rb", "2e", 0.1298, 0.25, 0.1749], ["Rb", "2e", 0.6953, 0.25, 0.489], ["Na", "2e", 0.6205, 0.25, 0.9702], ["Mn", "2e", 0.2015, 0.25, 0.7446], ["O", "2e", 0.2002, 0.25, 0.5307], ["O", "2e", 0.9338, 0.25, 0.8145], ["O", "4f", 0.3423, 0.0218, 0.8242]], "relaxed_in": "r²SCAN+U (U = 1.7 eV on Mn)", "starting_structure": "a measured one from the Crystallography Open Database"}, "values": {"infrared_active_lines": 21, "strongest_line_cm-1": 751, "its_intensity_km_per_mol": 802, "total_intensity_km_per_mol": 3112, "highest_polar_longitudinal_frequency_cm-1": 861, "lines": [{"frequency_cm-1": 39, "symmetry": "Ag", "relative_intensity": null, "raman_active": true, "kinetic_energy": "Rb 66%, O 20%"}, {"frequency_cm-1": 56, "symmetry": "Bg", "relative_intensity": null, "raman_active": true, "kinetic_energy": "Rb 65%, O 28%"}, {"frequency_cm-1": 57, "symmetry": "Ag", "relative_intensity": null, "raman_active": true, "kinetic_energy": "Rb 82%, O 15%"}, {"frequency_cm-1": 66, "symmetry": "Bu (⊥ b)", "relative_intensity": 4, "raman_active": false, "kinetic_energy": "Rb 80%"}, {"frequency_cm-1": 73, "symmetry": "Au (∥ b)", "relative_intensity": 0, "raman_active": false, "kinetic_energy": "Rb 98%"}, {"frequency_cm-1": 80, "symmetry": "Bg", "relative_intensity": null, "raman_active": true, "kinetic_energy": "Rb 80%"}, {"frequency_cm-1": 89, "symmetry": "Ag", "relative_intensity": null, "raman_active": true, "kinetic_energy": "Rb 87%"}, {"frequency_cm-1": 91, "symmetry": "Ag", "relative_intensity": null, "raman_active": true, "kinetic_energy": "Rb 91%"}, {"frequency_cm-1": 92, "symmetry": "Bu (⊥ b)", "relative_intensity": 5, "raman_active": false, "kinetic_energy": "Rb 60%, O 25%"}, {"frequency_cm-1": 99, "symmetry": "Au (∥ b)", "relative_intensity": 7, "raman_active": false, "kinetic_energy": "Rb 39%, O 31%, Na 16%"}, {"frequency_cm-1": 102, "symmetry": "Bu (⊥ b)", "relative_intensity": 3, "raman_active": false, "kinetic_energy": "Rb 90%"}, {"frequency_cm-1": 106, "symmetry": "Bg", "relative_intensity": null, "raman_active": true, "kinetic_energy": "O 60%, Rb 38%", "motion": "turns MnO₄ groups"}, {"frequency_cm-1": 112, "symmetry": "Ag", "relative_intensity": null, "raman_active": true, "kinetic_energy": "Rb 53%, O 26%, Mn 18%"}, {"frequency_cm-1": 122, "symmetry": "Au (∥ b)", "relative_intensity": 4, "raman_active": false, "kinetic_energy": "O 87%", "motion": "turns MnO₄ groups"}, {"frequency_cm-1": 127, "symmetry": "Bu (⊥ b)", "relative_intensity": 8, "raman_active": false, "kinetic_energy": "Rb 50%, O 25%, Mn 17%"}, {"frequency_cm-1": 128, "symmetry": "Bg", "relative_intensity": null, "raman_active": true, "kinetic_energy": "O 53%, Mn 28%", "motion": "shifts MnO₄ groups"}, {"frequency_cm-1": 133, "symmetry": "Au (∥ b)", "relative_intensity": 3, "raman_active": false, "kinetic_energy": "O 92%", "motion": "turns MnO₄ groups"}, {"frequency_cm-1": 153, "symmetry": "Ag", "relative_intensity": null, "raman_active": true, "kinetic_energy": "O 71%", "motion": "turns MnO₄ groups"}, {"frequency_cm-1": 163, "symmetry": "Bu (⊥ b)", "relative_intensity": 3, "raman_active": false, "kinetic_energy": "O 88%", "motion": "turns MnO₄ groups"}, {"frequency_cm-1": 165, "symmetry": "Ag", "relative_intensity": null, "raman_active": true, "kinetic_energy": "Mn 48%, O 44%", "motion": "shifts MnO₄ groups"}, {"frequency_cm-1": 169, "symmetry": "Bg", "relative_intensity": null, "raman_active": true, "kinetic_energy": "O 96%", "motion": "turns MnO₄ groups"}, {"frequency_cm-1": 216, "symmetry": "Ag", "relative_intensity": null, "raman_active": true, "kinetic_energy": "Na 87%"}, {"frequency_cm-1": 217, "symmetry": "Au (∥ b)", "relative_intensity": 9, "raman_active": false, "kinetic_energy": "Na 67%, O 28%"}, {"frequency_cm-1": 226, "symmetry": "Bg", "relative_intensity": null, "raman_active": true, "kinetic_energy": "Na 85%"}, {"frequency_cm-1": 235, "symmetry": "Bu (⊥ b)", "relative_intensity": 12, "raman_active": false, "kinetic_energy": "Na 82%"}, {"frequency_cm-1": 239, "symmetry": "Ag", "relative_intensity": null, "raman_active": true, "kinetic_energy": "Na 86%"}, {"frequency_cm-1": 248, "symmetry": "Bu (⊥ b)", "relative_intensity": 22, "raman_active": false, "kinetic_energy": "Na 76%, O 17%"}, {"frequency_cm-1": 297, "symmetry": "Au (∥ b)", "relative_intensity": 3, "raman_active": false, "kinetic_energy": "O 96%", "motion": "bends MnO₄ groups"}, {"frequency_cm-1": 303, "symmetry": "Bg", "relative_intensity": null, "raman_active": true, "kinetic_energy": "O 99%", "motion": "bends MnO₄ groups"}, {"frequency_cm-1": 322, "symmetry": "Au (∥ b)", "relative_intensity": 6, "raman_active": false, "kinetic_energy": "O 72%, Mn 28%", "motion": "bends MnO₄ groups"}, {"frequency_cm-1": 329, "symmetry": "Bu (⊥ b)", "relative_intensity": 2, "raman_active": false, "kinetic_energy": "O 92%", "motion": "bends MnO₄ groups"}, {"frequency_cm-1": 333, "symmetry": "Ag", "relative_intensity": null, "raman_active": true, "kinetic_energy": "O 95%", "motion": "bends MnO₄ groups"}, {"frequency_cm-1": 340, "symmetry": "Bg", "relative_intensity": null, "raman_active": true, "kinetic_energy": "O 69%, Mn 25%", "motion": "bends MnO₄ groups"}, {"frequency_cm-1": 345, "symmetry": "Bu (⊥ b)", "relative_intensity": 13, "raman_active": false, "kinetic_energy": "O 73%, Mn 23%", "motion": "bends MnO₄ groups"}, {"frequency_cm-1": 353, "symmetry": "Ag", "relative_intensity": null, "raman_active": true, "kinetic_energy": "O 73%, Mn 25%", "motion": "bends MnO₄ groups"}, {"frequency_cm-1": 357, "symmetry": "Bu (⊥ b)", "relative_intensity": 11, "raman_active": false, "kinetic_energy": "O 69%, Mn 30%", "motion": "bends MnO₄ groups"}, {"frequency_cm-1": 360, "symmetry": "Ag", "relative_intensity": null, "raman_active": true, "kinetic_energy": "O 81%, Mn 17%", "motion": "bends MnO₄ groups"}, {"frequency_cm-1": 751, "symmetry": "Au (∥ b)", "relative_intensity": 100, "raman_active": false, "kinetic_energy": "O 72%, Mn 27%", "motion": "stretches Mn–O antisymmetrically"}, {"frequency_cm-1": 775, "symmetry": "Bg", "relative_intensity": null, "raman_active": true, "kinetic_energy": "O 73%, Mn 26%", "motion": "stretches Mn–O antisymmetrically"}, {"frequency_cm-1": 785, "symmetry": "Ag", "relative_intensity": null, "raman_active": true, "kinetic_energy": "O 73%, Mn 27%", "motion": "stretches Mn–O antisymmetrically"}, {"frequency_cm-1": 791, "symmetry": "Bu (⊥ b)", "relative_intensity": 80, "raman_active": false, "kinetic_energy": "O 74%, Mn 26%", "motion": "stretches Mn–O antisymmetrically"}, {"frequency_cm-1": 799, "symmetry": "Bu (⊥ b)", "relative_intensity": 89, "raman_active": false, "kinetic_energy": "O 73%, Mn 27%", "motion": "stretches Mn–O antisymmetrically"}, {"frequency_cm-1": 810, "symmetry": "Ag", "relative_intensity": null, "raman_active": true, "kinetic_energy": "O 89%", "motion": "stretches Mn–O"}, {"frequency_cm-1": 813, "symmetry": "Bu (⊥ b)", "relative_intensity": 4, "raman_active": false, "kinetic_energy": "O 98%", "motion": "stretches Mn–O symmetrically"}, {"frequency_cm-1": 821, "symmetry": "Ag", "relative_intensity": null, "raman_active": true, "kinetic_energy": "O 81%, Mn 18%", "motion": "stretches Mn–O"}]}, "ground_state": {"method": "r²SCAN+U", "program": "dft", "energy_above_hull_meV_per_atom": 0, "magnetic_order": "ferromagnetic", "kind_of_order_is_decided_in_this_method": false}, "notes_on_the_results": {"notes": ["The second strongest line, at 799 cm⁻¹, is 89% as strong as the strongest, so a small error could make them change places.", "The Born charges, as means over directions and each element's atoms, are 1.23 for Rb, 1.19 for Na, 2.89 for Mn and −1.63 for O. A line's dipole needn't follow from the mean Born charges, since their principal values run from −2.74 to −1.05 for O.", "The remaining notes are on the crystal's structure and ground state.", "The magnetic order is undecided, since the lowest states are too close to rank with confidence.", "The gap depends on the order: in r²SCAN+U and on the same k-points, another state, with opposed spins and no net moment, has a gap that is 0.18 eV wider."]}, "run_times": {"this_property": ["r²SCAN+U finite-difference Γ-point phonons with their ground state (16 atoms, 60 k-points, spin-polarised): 4.2 min on 16 vCPUs (AMD EPYC).", "r²SCAN+U single point with Berry-phase polarisation, 31 runs (16 atoms, 100 k-points, spin-polarised): 11 to 28 s each on 16 vCPUs (AMD EPYC), summing to 11 min.", "HSE06 single point (16 atoms, 18 k-points, spin-polarised): 2.1 min on 16 vCPUs (Intel Xeon).", "HSE06 DFPT permittivity and Born charges with their ground state (16 atoms, 18 k-points, further k-points of its own for the field's response, spin-polarised): 3.8 min on 32 vCPUs (Intel Xeon).", "Together these used 6.6 vCPU-hours."]}}